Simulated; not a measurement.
{"formula": "CrGe", "space_group": "P2_13", "property": "lattice thermal conductivity", "of": {"temperature_K": 300}, "method": {"name": "the phonons' Boltzmann equation with three-phonon, four-phonon and isotope scattering but none by electrons or spins, and wave-like tunnelling between branches, on forces from r²SCAN", "program": "The DFT code, phono3py 4.13 and FourPhonon 1.3, with our own scripts for the force constants", "known_error": "In our test on six metals, against the lattice's part in published calculations that have the electrons' scattering, three came within 15% and three were about 2 to 4 times too high, and four carbides and nitrides that we checked for their high values were 4 to 9 times too high."}, "notes": ["The conductivity is a mean over directions, for the perfect lattice as it is at 0 K, whether or not that survives to this temperature.", "The force constants were fitted to the forces in 104 randomly displaced supercells, without the long-range forces of Born charges, which need a gap.", "In r²SCAN the crystal has no gap, or one of under 0.1 eV. Heat that electrons carry, which is most of a good metal's, is left out, and so is their scattering of phonons. In our test, InAs, InSb and black phosphorus, whose calculated gaps are under 0.1 eV, came within 13% of their measured conductivities. Cu, TiC and θ-TaN came within 15% of the lattice's part in published calculations that have that scattering, but W was 4 times as high. Al was about 2 to 3.5 times as high as published even without it. TiN, HfN, TaC and NbC, which were checked for their high values, were 4 to 9 times as high as published lattice parts.", "The strongest bonds set the cubic forces' share, which says little of a loosely held atom.", "The carriers' medians are weighted by the heat that each mode carries, and that of the free path needn't be the product of the other two. These medians follow whichever modes still carry the heat, so more scattering can raise them.", "Branches are counted from the lowest at each wavevector.", "The phonons' mesh has 1,331 wavevectors, and a listed mode's share of the heat is that of all its equivalent wavevectors together. The modes nearest Γ also stand for the longer waves that the mesh misses, so their shares, and those of the lowest frequencies, depend on the mesh.", "Tunnelling between branches is in the conductivity, and is left out of the shares of the heat and of the medians. Tunnelling isn't calculated again for any figure in grains, with one isotope or without four-phonon scattering.", "The grains' walls are taken to scatter every phonon.", "The heat capacity and the diffusivity too are the vibrations' alone.", "The supercells' electrons are smeared by 0.2 eV, which weakens any anomaly that comes from the Fermi surface.", "Wavevectors q are in the reciprocal axes of the conventional cell.", "The remaining notes are on the crystal's structure and ground state.", "r²SCAN puts the magnetic metals Cr, Fe and Co too low in energy beside many of their compounds, so one that has been made can seem unstable, most of all where that element is among its competing phases.", "A non-collinear magnetic order, of which none was calculated, may be lower.", "r²SCAN can give a metal moments that are too large, or that the real one lacks, and can choose the wrong order.", "r²SCAN's large moments on Cr made several metals' volumes over 5% too large in our tests."], "caution": "Some of these results are doubtful; see the notes after them.", "values": {"conductivity_W_per_m_K": 3.9, "isotopically_pure_conductivity_W_per_m_K": 3.9, "conductivity_in_100_nm_grains_W_per_m_K": 2.7, "lattice_thermal_diffusivity_mm2_per_s": 1.5, "isochoric_heat_capacity_MJ_per_m3_K": 2.65, "heat_carriers": {"median_free_path_nm": 39, "median_speed_km_per_s": 2.8, "median_lifetime_ps": 11, "percent_of_heat_capacity_that_carries_half_the_heat": 0.64}, "frequency_below_which_heat_is_carried_cm-1": {"50%": 52, "90%": 124}, "percent_of_heat_by_frequency_cm-1": {"0 to 20": 4, "20 to 40": 27, "40 to 60": 28, "60 to 80": 19, "80 to 100": 8, "100 to 120": 4, "120 to 140": 3, "140 to 160": 3, "over 160": 5}, "percent_of_heat_by_branch": {"1": 29, "2": 27, "3": 29, "4": 2, "5": 0, "6": 1, "7 to 24": 11}, "modes_that_carry_the_most_heat": [{"branch": 3, "at": "q = (1/11, 1/11, 0)", "equivalent_wavevectors": 12, "frequency_cm-1": 43, "speed_km_per_s": 4.7, "lifetime_ps": 24, "percent_of_heat": 7.2}, {"branch": 3, "at": "q = (1/11, 0, 0)", "equivalent_wavevectors": 6, "frequency_cm-1": 30, "speed_km_per_s": 4.8, "lifetime_ps": 36, "percent_of_heat": 6.4}, {"branch": 1, "at": "q = (1/11, 1/11, 0)", "equivalent_wavevectors": 12, "frequency_cm-1": 23, "speed_km_per_s": 3.2, "lifetime_ps": 34, "percent_of_heat": 4.8}, {"branch": 2, "at": "q = (1/11, 0, 0)", "equivalent_wavevectors": 6, "frequency_cm-1": 22, "speed_km_per_s": 3.0, "lifetime_ps": 68, "percent_of_heat": 4.7}, {"branch": 1, "at": "q = (1/11, 0, 0)", "equivalent_wavevectors": 6, "frequency_cm-1": 14, "speed_km_per_s": 3.2, "lifetime_ps": 45, "percent_of_heat": 3.6}, {"branch": 3, "at": "q = (1/11, 1/11, 1/11)", "equivalent_wavevectors": 8, "frequency_cm-1": 52, "speed_km_per_s": 4.6, "lifetime_ps": 20, "percent_of_heat": 3.4}, {"branch": 2, "at": "q = (1/11, 1/11, 0)", "equivalent_wavevectors": 12, "frequency_cm-1": 29, "speed_km_per_s": 2.7, "lifetime_ps": 30, "percent_of_heat": 3.0}, {"branch": 3, "at": "q = (2/11, 1/11, 1/11)", "equivalent_wavevectors": 24, "frequency_cm-1": 71, "speed_km_per_s": 4.0, "lifetime_ps": 9.1, "percent_of_heat": 3.0}], "heat_capacity_weighted_anharmonic_linewidth_percent_of_frequency": 1.9, "cubic_forces_at_classical_thermal_displacements_percent_of_harmonic": 20, "four_phonon_percent_of_heat_carrying_phonons_scattering": 6, "tunnelling_percent_of_conductivity": 4}, "structure": {"cell": {"a": 4.895}, "sites": [["Cr", "4a", 0.1128, 0.1128, 0.1128], ["Ge", "4a", 0.4039, 0.4039, 0.4039]], "relaxed_in": "r²SCAN", "starting_structure": "a calculated one from the Materials Project"}, "ground_state": {"method": "r²SCAN", "program": "dft", "energy_above_hull_meV_per_atom": 69, "magnetic_order": "antiferromagnetic"}, "notes_on_the_results": {"notes": ["The forces are those of the antiferromagnetic state that was calculated, at 0 K. Its spins then have less symmetry than the crystal, so the fit averages the force constants over their domains, and misses the harmonic forces by 11.7%. Heat that the spins carry is left out, and so is their scattering of phonons. That scattering would lower the lattice's part, above all where the spins are disordered.", "The conductivity would be 7% higher without four-phonon scattering, and 1% lower in the relaxation-time approximation.", "Our own correction for the longest sound waves, which phono3py's mesh samples poorly, gives 13% of the conductivity.", "A separate calculation of its harmonic spectrum, by frozen waves, found no imaginary mode at its own wavevectors.", "The remaining notes are on the crystal's structure and ground state.", "In its magnetic order, a distortion strains the crystal by up to 0.4% and shifts atoms by up to 0.07 Å, which is averaged out in the structure that is given."]}, "run_times": {"this_property": ["Drawing of randomly displaced supercells: 1 s on 4 vCPUs (Intel Xeon).", "r²SCAN single point, 112 runs (spin-polarised): from 19 s (24 atoms, 48 k-points) to 2.4 min (40 atoms, 40 k-points) on 16 vCPUs, summing to 94 min.", "phono3py and FourPhonon, phonon Boltzmann transport with three-phonon scattering and randomly sampled four-phonon processes, after a fit of force constants to given forces (8 atoms, 1,331 three-phonon q-points): 97 s on 16 vCPUs (Intel Xeon).", "Together these used 26 vCPU-hours."]}}